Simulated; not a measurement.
{"formula": "NbVO4", "space_group": "C222_1", "property": "a calculation that gave no result", "of": {"calculation": "magnetocrystalline anisotropy", "settings": {"functional": "r2SCAN", "self-consistent": false}}, "method": {"name": "magnetocrystalline anisotropy, for the crystal as relaxed in r²SCAN+U (U = 1 eV on V)", "program": "dft"}, "notes": ["The remaining notes are on the crystal's structure and ground state.", "In our tests on oxides, the gap in r²SCAN with a U missed measured ones by 0.5 eV on average, and was about as often too wide as too narrow.", "r²SCAN+U can choose the wrong magnetic order, or give one to a crystal that really has none."], "caution": "The crystal's structure or ground state is in some doubt; see the notes after the results.", "structure": {"cell": {"a": 5.502, "b": 5.526, "c": 9.658}, "sites": [["Nb", "4b", 0, 0.2287, 0.25], ["V", "4a", 0.7386, 0, 0], ["O", "8c", 0.0021, 0.2448, 0.0441], ["O", "8c", 0.2456, 0.5036, 0.7847]], "relaxed_in": "r²SCAN+U (U = 1 eV on V)", "starting_structure": "a calculated one from the Materials Project"}, "ground_state": {"method": "r²SCAN+U", "program": "dft", "energy_above_hull_meV_per_atom": 62, "magnetic_order": "ferromagnetic"}, "notes_on_the_results": {"notes": ["The anisotropy is not settled, since r²SCAN loses the gap that the crystal has in its ground state; and since the spins' response to spin–orbit coupling comes out unstable in second variation. The finest k-mesh has 288 points, with a smearing of 0.1 eV. An unstable response may be the method's fault, or the calculated collinear order may be no minimum.", "The remaining notes are on the crystal's structure and ground state.", "The crystal lies 62 meV per atom above another structure of this formula, one from OQMD in space group C2/m."]}, "run_times": {"this_calculation": ["r²SCAN single point with force-theorem magnetic anisotropy, stopped by an error, 3 runs (12 atoms, 147 k-points, spin-polarised): 33 to 55 s each on 16 vCPUs (AMD EPYC), summing to 2.1 min.", "r²SCAN single point, 2 runs (12 atoms, spin-polarised): 46 s (147 k-points) and 1.9 min (288 k-points) on 4 vCPUs (AMD EPYC).", "pymatgen, Ewald sums of magnetic dipoles: 1 s on 4 vCPUs (Intel Xeon).", "Together these used 44 vCPU-minutes."]}}